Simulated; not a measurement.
{"formula": "Sr2Ir4Sn3Sb", "space_group": "P-4m2", "property": "electric field gradients and quadrupole couplings", "method": {"name": "r²SCAN", "program": "dft", "known_error": "These runs use's own PAW data, which differ from the ground state's."}, "notes": ["The gradients are for atoms at rest. Vzz is the tensor's principal value of largest size. A coupling is the size of eQVzz/h, for the isotope's tabulated quadrupole moment Q (Stone, IAEA, INDC(NDS)-0833, 2021). A site's number counts its element's sites in the structure's order.", "Spin–orbit coupling is left out, which can move the gradients at and beside Ir, Sn and Sb. In our tests it moved some heavy elements' by next to nothing, and Bi's in Bi₂Se₃ by over half."], "caution": "Some of these results are doubtful; see the notes after them.", "structure": {"cell": {"a": 4.551, "c": 10.739}, "sites": [["Sr", "2g", 0, 0.5, 0.2442], ["Ir", "1a", 0, 0, 0], ["Ir", "1b", 0.5, 0.5, 0], ["Ir", "2g", 0, 0.5, 0.6256], ["Sn", "1c", 0.5, 0.5, 0.5], ["Sn", "2g", 0, 0.5, 0.8716], ["Sb", "1d", 0, 0, 0.5]], "relaxed_in": "r²SCAN", "starting_structure": "a calculated one from the Alexandria database"}, "values": {"sites": {"Sr": {"Vzz_1e21_V_per_m2": 1.67, "asymmetry": 0.43, "isotope": "87Sr", "quadrupole_coupling_size_MHz": 12.3, "highest_NQR_line_MHz": 2.02}, "Ir1": {"Vzz_1e21_V_per_m2": 5.41, "asymmetry": 0.0, "Vzz_axis": "along c", "isotope": "191Ir", "quadrupole_coupling_size_MHz": 107, "highest_NQR_line_MHz": 53.4}, "Ir2": {"Vzz_1e21_V_per_m2": 5.73, "asymmetry": 0.0, "Vzz_axis": "along c", "isotope": "191Ir", "quadrupole_coupling_size_MHz": 113, "highest_NQR_line_MHz": 56.5}, "Ir3": {"Vzz_1e21_V_per_m2": 10.0, "asymmetry": 0.95, "Vzz_axis": "at right angles to c", "isotope": "191Ir", "quadrupole_coupling_size_MHz": 198, "highest_NQR_line_MHz": 113}, "Sn1": {"Vzz_1e21_V_per_m2": -9.09, "asymmetry": 0.0}, "Sn2": {"Vzz_1e21_V_per_m2": -8.33, "asymmetry": 0.04}, "Sb": {"Vzz_1e21_V_per_m2": -11.3, "asymmetry": 0.0, "isotope": "121Sb", "quadrupole_coupling_size_MHz": 148, "highest_NQR_line_MHz": 44.5}}}, "ground_state": {"method": "r²SCAN", "program": "dft", "energy_above_hull_meV_per_atom": 31, "magnetic_order": "none"}, "notes_on_the_results": {"notes": ["By Löwdin's projections in the DFT code, Ir1's d orbitals hold 8.21 electrons, and dxy + dx²−y² − (dxz + dyz)/2 − dz² is −0.25, with z along the axis of Vzz; Ir2's d orbitals hold 8.21 electrons, and dxy + dx²−y² − (dxz + dyz)/2 − dz² is −0.24, with z along the axis of Vzz; Ir3's d orbitals hold 8.28 electrons, and dxy + dx²−y² − (dxz + dyz)/2 − dz² is +0.03, with z along the axis of Vzz. These counts move charge from anions to cations, so they compare only between sites with like neighbours, and to about 0.03 electron. A positive imbalance makes Vzz more positive, but uneven p orbitals, which aren't counted, often outweigh it.", "The gradient at Ir1, Ir2 and Ir3 is less sure than the known error says.", "At Sr, Sn1, Sn2 and Sb, a coarser mesh of k-points may change the gradient by up to a quarter, or by 0.04 × 10²¹ V/m² where it is small.", "Where the asymmetry is near 1, Vzz's sign and axis say little."]}, "run_times": {"this_property": ["r²SCAN single point with electric field gradients (10 atoms, 1,800 k-points): 70 s on 4 vCPUs (Intel Xeon).", "r²SCAN single point with electric field gradients on a coarser k-mesh as a check (10 atoms, 784 k-points): 70 s on 4 vCPUs (Intel Xeon).", "r²SCAN single point (10 atoms, 384 k-points): 42 s on 4 vCPUs (AMD EPYC).", "Together these used 12 vCPU-minutes."]}}